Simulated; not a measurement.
{"formula": "Ba2LaPuO6", "space_group": "P2_1/c", "property": "band gap", "method": {"name": "HSE06, without phonons or spin–orbit coupling", "program": "dft", "known_error": "We have no test on such magnets, and in our tests on four magnetic dioxides of actinides HSE06 missed the measured gap by 0.3 eV on average."}, "notes": ["Whether the gap is direct is judged in the zone of the magnetic cell, which is twice as large as the crystal's primitive cell and folds its bands.", "Spin–orbit coupling, which is left out, splits a partly filled f shell, and may change this gap markedly.", "The remaining notes are on the crystal's structure and ground state.", "A partly filled 5f shell has several states in r²SCAN, and a calculation can end in one that is up to 0.1 eV per atom above the lowest, with another gap and another ranking of the magnetic orders.", "r²SCAN puts the filled 5f levels of plutonium too high and the empty ones too low, so the real gap may be much wider than r²SCAN's, as it was by 1.5 to 2 eV in our tests of three dioxides.", "r²SCAN can choose the wrong magnetic order, or give one to a crystal that really has none."], "caution": "The crystal's structure or ground state is in some doubt; see the notes after the results.", "structure": {"cell": {"a": 6.272, "b": 6.274, "c": 10.813, "beta": 125.15}, "sites": [["Ba", "4e", 0.2584, 0.0261, 0.7503], ["La", "2a", 0, 0, 0], ["Pu", "2d", 0.5, 0, 0.5], ["O", "4e", 0.1816, 0.0215, 0.2652], ["O", "4e", 0.2778, 0.7054, 0.0437], ["O", "4e", 0.344, 0.2313, 0.0472]], "relaxed_in": "r²SCAN", "starting_structure": "a calculated one from the Alexandria database"}, "values": {"band_gap_eV": 3.24, "gap_type": "direct", "least_direct_gap_eV": 3.24, "band_gap_with_spin_orbit_eV": null}, "ground_state": {"method": "r²SCAN", "program": "dft", "energy_above_hull_meV_per_atom": 0, "band_gap_eV": 1.42, "band_gap_with_spin_orbit_eV": 1.39, "magnetic_order": "antiferromagnetic"}, "notes_on_the_results": {"notes": ["HSE06 with spin–orbit coupling isn't set up here for magnets. The change that the coupling makes in r²SCAN would leave a gap of 3.21 eV, but what it does to this partly filled shell there needn't hold in HSE06.", "The remaining notes are on the crystal's structure and ground state.", "The ground state's moments on plutonium are the spins alone, without the orbital moments that spin–orbit coupling brings. The real moments on plutonium, and their order, may be quite different, or they may vanish."]}, "run_times": {"this_property": ["HSE06 single point with band energies (40 atoms, 12 k-points, bands at 7 k-points, spin-polarised): 54 min on 32 vCPUs (Intel Xeon).", "PBEsol+U single point, 2 runs (40 atoms, 9 k-points, spin-polarised): 68 to 87 s each on 4 vCPUs (Intel Xeon).", "PBEsol+U search for the lowest filling of the orbitals (40 atoms, 9 k-points, spin-polarised, light settings): 4.4 min on 16 vCPUs (AMD EPYC).", "HSE06 single point with band energies, with its SCF unconverged, 2 runs (40 atoms, 12 k-points, bands at 7 k-points, spin-polarised): 3.9 to 24 min each on 32 vCPUs.", "Together these used 45 vCPU-hours."]}}